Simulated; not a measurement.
{"formula": "Rb2SiTe3", "space_group": "P-1", "property": "Bader charges", "method": {"name": "r²SCAN+rVV10, with Bader's analysis of the density", "program": "our DFT code", "known_error": "In our tests on over 100 crystals, our DFT code's and VASP's mean charges of an element differed by 0.01 e in the median, and by about 0.3 e at most, in perchlorates, where our DFT code's match a calculation with all the electrons."}, "notes": ["Sites are numbered by element in the order of the structure's list, and are given only where an element's atoms differ by 0.05 e or more.", "A Bader charge is not an oxidation state: in a salt it's usually smaller, and in an alloy it also counts how the atoms share the space.", "Our own script averages the atoms' charges, and gives any maximum of the density on a bond between two like atoms of a non-metal or metalloid to those atoms.", "The values leave out spin–orbit coupling.", "The remaining notes are on the crystal's structure and ground state.", "The gap in r²SCAN+rVV10 is typically 20 to 30% too narrow, by our tests."], "structure": {"cell": {"a": 7.477, "b": 7.993, "c": 9.429, "alpha": 73.1, "beta": 71.36, "gamma": 66.26}, "sites": [["Rb", "2i", 0.0953, 0.197, 0.1232], ["Rb", "2i", 0.3577, 0.5407, 0.3168], ["Si", "2i", 0.3656, 0.0556, 0.6832], ["Te", "2i", 0.1583, 0.3772, 0.7165], ["Te", "2i", 0.2807, 0.9568, 0.4793], ["Te", "2i", 0.38, 0.813, 0.9151]], "relaxed_in": "r²SCAN+rVV10", "starting_structure": "a calculated one from the Alexandria database"}, "values": {"mean_charges_e": {"Rb": 0.8, "Si": 0.95, "Te": -0.85}, "charges_of_unlike_sites_e": {"Te1": -0.93, "Te2": -0.71, "Te3": -0.91}, "mean_basin_volumes_Å3": {"Rb": 30.8, "Si": 16.4, "Te": 53.9}}, "ground_state": {"method": "r²SCAN+rVV10", "program": "our DFT code", "energy_above_hull_meV_per_atom": 8, "magnetic_order": "none"}, "run_times": {"this_property": ["Our DFT code, r²SCAN+rVV10 single point with Bader charges (12 atoms, 90 k-points): 11 s on 16 vCPUs (AMD EPYC)."]}}